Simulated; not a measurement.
{"formula": "Sn3S4", "space_group": "R-3m", "property": "phonon spectrum", "method": {"name": "harmonic phonons by finite displacements in r²SCAN+rVV10", "program": "Our DFT code for the forces and phonopy 4.13 for the interpolation, with our own scripts for the force constants and sums", "known_error": "In our tests of r²SCAN, 11 of 136 crystals with a measured structure had an imaginary mode, and in 7 crystals whose lowest mode was at 20i to 73i cm⁻¹, VASP's lay within 9 cm⁻¹ of it."}, "notes": ["The force constants are from frozen waves at 4 distinct wavevectors, on a superlattice that is at least 7 Å across. The softest waves were calculated again with more k-points.", "The electrons are smeared by 0.15 eV, which weakens any anomaly that comes from the Fermi surface.", "The zone's boundary is listed only where a wave doubles the cell.", "In a metal an imaginary mode can depend on the functional: in our test on a compound without moments, one of about 70i cm⁻¹ in r²SCAN was a real 75 in PBEsol.", "The k-points can move a metal's low modes far: in our tests a denser mesh raised one by half in one metal, and made a large imaginary one real in another.", "The dispersion's lines are in the reciprocal axes of the conventional cell, and run from Γ up to the wave that doubles the primitive cell. A point with * is interpolated, which is least sure for the lowest branches, and can make a real mode imaginary. On a superlattice under 10 Å across, a low mode with * can be off by half or more, as one was in our test of HfVGe.", "A negative frequency is an imaginary one.", "Wavevectors q are in the reciprocal axes of the conventional cell.", "The values leave out spin–orbit coupling."], "caution": "Some of these results are doubtful; see the notes after them.", "structure": {"cell": {"a": 3.913, "c": 37.184}, "sites": [["Sn", "3a", 0, 0, 0], ["Sn", "6c", 0, 0, 0.2407], ["S", "6c", 0, 0, 0.1283], ["S", "6c", 0, 0, 0.3748]], "relaxed_in": "r²SCAN+rVV10", "starting_structure": "a calculated one from the Alexandria database"}, "values": {"has_imaginary_modes": true, "most_imaginary_frequency_cm-1": -49, "most_imaginary_at": "Γ", "highest_frequency_cm-1": 287, "optical_frequencies_at_gamma_cm-1": [-49, 37, 37, 65, 65, 74, 149, 161, 161, 167, 194, 194, 218, 218, 229, 229, 270, 286], "frequencies_at_zone_boundary_cm-1": {"q = (0, 0, 3/2)": [-31, 16, 16, 31, 31, 38, 59, 66, 66, 149, 161, 161, 167, 193, 193, 219, 219, 229, 229, 268, 287], "q = (0, 1/2, 1)": [66, 74, 74, 76, 81, 82, 104, 117, 129, 162, 173, 182, 190, 198, 198, 203, 212, 218, 226, 249, 254], "q = (1/2, 0, 1/2)": [70, 73, 74, 75, 81, 83, 104, 118, 131, 164, 170, 181, 195, 197, 200, 205, 206, 217, 228, 248, 253]}, "dispersion_cm-1": {"(ζ, 0, 0)": {"ζ = 0": [-49, 0, 0, 0, 37, 37, 65, 65, 74, 149, 161, 161, 167, 194, 194, 218, 218, 229, 229, 270, 286], "ζ = 3/8*": [56, 66, 69, 71, 78, 88, 102, 117, 123, 166, 170, 187, 192, 196, 202, 204, 210, 211, 222, 249, 256], "ζ = 3/4*": [34, 54, 57, 60, 72, 83, 94, 99, 102, 166, 172, 176, 184, 193, 194, 212, 212, 215, 218, 254, 267], "ζ = 9/8*": [17, 38, 39, 41, 53, 60, 67, 72, 77, 156, 165, 166, 169, 193, 194, 217, 218, 224, 225, 264, 281], "ζ = 3/2": [66, 74, 74, 76, 81, 82, 104, 117, 129, 162, 173, 182, 190, 198, 198, 203, 212, 218, 226, 249, 254]}, "(ζ, ζ, 0)": {"ζ = 0": [-49, 0, 0, 0, 37, 37, 65, 65, 74, 149, 161, 161, 167, 194, 194, 218, 218, 229, 229, 270, 286], "ζ = 1/6*": [29, 61, 64, 69, 79, 89, 96, 106, 110, 170, 176, 179, 185, 190, 202, 209, 209, 213, 216, 251, 262], "ζ = 1/4*": [57, 66, 72, 86, 92, 100, 109, 118, 132, 176, 177, 182, 187, 201, 201, 205, 207, 214, 216, 243, 247], "ζ = 1/3*": [66, 71, 71, 86, 93, 113, 113, 131, 131, 177, 177, 185, 188, 197, 198, 210, 211, 214, 214, 240, 240], "ζ = 1/2": [66, 74, 74, 76, 81, 82, 104, 117, 129, 162, 173, 182, 190, 198, 198, 203, 212, 218, 226, 249, 254]}, "(0, 0, ζ)": {"ζ = 0": [-49, 0, 0, 0, 37, 37, 65, 65, 74, 149, 161, 161, 167, 194, 194, 218, 218, 229, 229, 270, 286], "ζ = 3/8*": [-46, 5, 5, 11, 36, 36, 65, 65, 72, 149, 161, 161, 167, 194, 194, 218, 218, 229, 229, 270, 286], "ζ = 3/4*": [-40, 10, 10, 22, 35, 35, 65, 65, 69, 149, 161, 161, 167, 194, 194, 219, 219, 229, 229, 269, 286], "ζ = 9/8*": [-34, 14, 14, 32, 33, 33, 63, 66, 66, 149, 161, 161, 167, 194, 194, 219, 219, 229, 229, 269, 286], "ζ = 3/2": [-31, 16, 16, 31, 31, 38, 59, 66, 66, 149, 161, 161, 167, 193, 193, 219, 219, 229, 229, 268, 287]}}, "density_of_states": {"bin_width_cm-1": 20, "percent_of_modes": [0, 2, 5, 15, 10, 8, 3, 0, 11, 14, 19, 3, 7, 2, 0], "percent_imaginary": 0.5}, "mean_frequency_cm-1": null, "zero_point_energy_meV_per_atom": null, "vibrational_entropy_J_per_K_mol_atoms": null, "isochoric_heat_capacity_J_per_K_mol_atoms": null}, "ground_state": {"method": "r²SCAN+rVV10", "program": "our DFT code", "energy_above_hull_meV_per_atom": 97, "magnetic_order": "none"}, "notes_on_the_results": {"notes": ["There are imaginary modes at 2 of the 4 wavevectors that were calculated. The lowest calculated mode is 49i cm⁻¹ at Γ. It has 71% of its kinetic energy on S and 29% on Sn, and moves the atoms mostly along c. S moves furthest. So the crystal, as calculated, would distort at 0 K, unless zero-point motion prevents it. Heat can make such a structure stable, which harmonic phonons can't show.", "The sums over the modes don't count as values, since they need every mode to be real. With every imaginary mode, which is 0.5% of all, taken as a real one of the same size, the sums over the zone give a mean frequency of 152 cm⁻¹, a zero-point energy of 28.3 meV per atom, and at 298 K an entropy of 36.6 and a heat capacity of 23.7 J/(K·mol of atoms). The lowest gap in the spectrum runs from 136 to 149 cm⁻¹."]}, "run_times": {"this_property": ["Our DFT code, r²SCAN+rVV10 single point (7 atoms, 784 k-points): 16 s on 4 vCPUs (AMD EPYC).", "Our DFT code, r²SCAN+rVV10 single point, 41 runs: from 12 s (7 atoms, 2,048 k-points) to 91 s (14 atoms, 1,024 k-points) on 16 vCPUs (AMD EPYC), summing to 26 min.", "phonopy, phonon spectrum and thermal properties from given force constants (7 atoms): 2 s on 4 vCPUs (AMD EPYC).", "phonopy, phonon density of states from given force constants (7 atoms): 2 s on 4 vCPUs (AMD EPYC).", "phonopy, phonon dispersion from given force constants (7 atoms): 1 s on 4 vCPUs (AMD EPYC).", "Together these used 7.0 vCPU-hours."]}}